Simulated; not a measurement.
{"formula": "MoS2", "space_group": "P6_3/mmc", "property": "point defect", "of": {"defect": "La on Mo's site"}, "method": {"name": "r²SCAN+rVV10 supercell at one k-point, searched from several starting structures in PBEsol, corrected for its size, and set against HSE06's band edges, with the energies of the states that are stable or nearly so from a larger supercell of 114 atoms", "program": "VASP 6.6.1, with our DFT code for the band edges and the permittivity, and pydefect 0.10.1 for the correction", "known_error": "This sort of defect wasn't checked systematically, but donors' levels deeper than 0.1 eV were 0.4 eV from measured ones on average, and anion vacancies' 0.6 eV; formation energies were 0.5 eV off for Schottky and Frenkel pairs, nearly all in halides, and a like calculation of neutral oxygen vacancies was 0.8 eV off; those tests had no larger supercell."}, "notes": ["Charges from +1 to −2 were calculated, in a supercell of 54 atoms whose images lie 9.5 Å apart. There, at one mean-value k-point, away from Γ, VASP relaxed 14 defect structures with PBEsol, and then, with r²SCAN+rVV10, the best at each charge that the defect held. A relaxation stops, often at its first step in the second functional, once it is predicted to gain under 4 meV more in the first or 8 meV in the second, and that gain is counted. One that runs out of steps may have up to 50 meV left. The size correction (after Kumagai and Oba) uses a static permittivity of 5.8 to 14.8 by axis."], "caution": "Some of these results are doubtful; see the notes after them.", "values": {"host_band_gap_eV": 1.47, "stable_charges": [0, -1, -2], "further_charges_may_be_stable": true, "transition_levels": [{"charges": "0/-1", "above_valence_band_eV": 0.4, "below_conduction_band_eV": 1.08}, {"charges": "-1/-2", "above_valence_band_eV": 0.7, "below_conduction_band_eV": 0.77}], "formation_energy_with_fermi_level_at_valence_band_top_eV": {"0": 5.93, "-1": 6.33, "-2": 7.03}, "formation_energy_with_fermi_level_in_mid_gap_eV": null, "growth_for_these_energies": {"favours_the_defect": "most", "chemical_potentials_from_elements_at_0_K_eV": {"La": -5.72, "Mo": -2.15}, "in_equilibrium_with": ["solid LaS₂ from the Materials Project"]}, "unpaired_electrons": {"0": 1, "-1": null, "-2": 1}, "capture_of_a_carrier": {"charge_before": 0, "captures": "electron", "zero_phonon_line_eV": 1.08, "relaxation_energy_eV": 0.03, "mean_phonon_energy_meV": null, "huang_rhys_factor": null, "classical_barrier_to_nonradiative_capture_eV": null, "emission_peak_if_radiative_eV": 1.05, "emission_width_at_300_K_eV": 0.09}}, "structure": {"cell": {"a": 3.173, "c": 12.435}, "sites": [["Mo", "2c", "1/3", "2/3", 0.25], ["S", "4f", "1/3", "2/3", 0.6249]], "relaxed_in": "r²SCAN+rVV10", "starting_structure": "a measured one from the Crystallography Open Database"}, "ground_state": {"method": "r²SCAN+rVV10", "program": "our DFT code", "energy_above_hull_meV_per_atom": 0, "magnetic_order": "none"}, "notes_on_the_results": {"notes": ["Aligned by the mean electrostatic potential, HSE06's valence-band top lies 0.28 eV below r²SCAN+rVV10's, and its conduction-band bottom 0.18 eV above r²SCAN+rVV10's, whose gap is 1.02 eV with the supercell's settings. Unless it is said below, a deep level stays put while those edges move, so its depth changes by that edge's shift.", "With r²SCAN+rVV10, VASP also relaxed the states that are stable or nearly so in a larger supercell, of 114 atoms whose images lie 13.8 Å apart, and corrected them likewise. That changed their energies by −0.66 eV at 0, −0.54 eV at −1 and −0.71 eV at −2. The results include those changes, while the structures, the relaxation that follows a capture and any other state's energy are the first cell's. Counting from the valence-band top, the first cell alone gave (0/−1) at 0.27 eV; (−1/−2) at 0.88 eV. A still larger cell might move (0/−1), (−1/−2) and the formation energy by up to as much again, either way.", "At a charge of −1, with two unpaired electrons and 82% of the atoms' spin on six Mo, it has 6 S at 2.69 Å and 5 Mo at 3.27 Å, where Mo had 6 S at 2.40 Å and 5 Mo at 3.17 Å. At a charge of 0, with one unpaired electron and 62% of the atoms' spin on two Mo, it has 6 S at 2.68 Å and 2 Mo at 3.26 Å, where Mo had 6 S at 2.40 Å and 2 Mo at 3.17 Å. At a charge of −2, with one unpaired electron and 75% of the atoms' spin on four Mo, it has 6 S at 2.68 Å and 6 Mo at 3.24 to 3.26 Å, where Mo had 6 S at 2.40 Å and 6 Mo at 3.17 Å.", "At a charge of 0 the defect can capture an electron from the conduction-band bottom, which frees 1.08 eV. The atoms then move, by 0.5 amu^½ Å in mass-weighted distance, and give 0.03 eV to phonons, so the emission peaks at 1.05 eV. They relax too little within the cell for the phonons' energy to be told from noise, but by a classical estimate the band is 0.09 eV wide at half its height at 300 K. As it came, that energy is 37 meV, for a Huang–Rhys factor of 0.7, which is only for information. The two states' parabolas cross 10.2 eV up, which is the classical barrier to capture without light. Any error in HSE06's gap passes into these energies. With so little relaxation the barrier can't be told from noise either. In our tests in GaN, this method's emission peaks were 0.15 to 0.9 eV too low.", "Where La has a partly filled d or f shell, its levels are less sure, since r²SCAN misplaces such a shell. The spin isn't settled, since in the first supercell, with no unpaired electrons the charge of −1 lies only about 0.10 eV higher than with two.", "These numbers aren't settled, and are only for information. With the Fermi level at the valence-band top, the formation energy came out at 7.30 eV at a charge of +1. In mid-gap the formation energy came out at 5.56 eV.", "No charge more negative than −2 was calculated, though it may reach one, so a level may be missing, and the formation energy too high. This La has three valence electrons fewer than the Mo that it replaces, so the defect could take electrons as far as a charge of −3, and may well have further acceptor levels. Each charge's spin was chosen at a k-point that splits degenerate levels, and in PBEsol unless another came close there, so a higher one may be the true one. At a charge of 0, −1 and −2 the larger supercell changed the energy by far more than is usual, so the two cells may have relaxed to different structures, and the energies and levels there are less sure. Only the nearest neighbours are listed, so longer bonds may be left out.", "The functionals r²SCAN+rVV10, HSE06 and DD-RSH-CAM agree that this defect can turn negative (an acceptor level), and that it is stable at a charge of 0, −1 and −2. A level counts here however deep it is, and needn't dope the crystal. Further charges may be stable in each. Of the levels that can be compared, (−1/−2) differs most: r²SCAN+rVV10, HSE06 and DD-RSH-CAM put it 48%, 51% and 50% of the way up their gaps, and differ by 3% of the gap. These results aren't independent: each hybrid starts from r²SCAN+rVV10's structures and spins and tries no other charge, and r²SCAN+rVV10 takes HSE06's band edges.", "Across a series of dopants on Mo's site in this crystal, r²SCAN+rVV10, HSE06 and DD-RSH-CAM agree on the trend of the levels that all three give as values. Among 20 dopants, 224 pairs of those levels have the same charges and lie at least 5% of the gap apart in some functional, and all three put 224 of these pairs in the same order. That leaves out any level that one of them doesn't settle, on which they may agree less. On whether a dopant can turn positive, negative, both or neither anywhere in the gap, they agree for 19 of the 20 whose stable charges all three give.", "The remaining notes are on the crystal's structure and ground state.", "At its size, the gap in r²SCAN+rVV10 is typically 20 to 40% too narrow, by our tests, and can be under half the real one."]}, "run_times": {"this_property": ["Our DFT code, r²SCAN single point, 2 runs (6 atoms): 4 s (98 k-points) and 9 s (432 k-points) on 4 vCPUs (Intel Xeon).", "Our DFT code, r²SCAN single point with band energies, 4 runs (6 atoms): from 7 s (98 k-points, bands at 8 k-points) to 11 s (98 k-points, bands at 79 k-points) on 4 vCPUs (Intel Xeon), summing to 34 s.", "Our DFT code, HSE06 single point with band energies (6 atoms, 243 k-points, bands at 4 k-points): 47 s on 16 vCPUs (Intel Xeon).", "Our DFT code, r²SCAN DFPT Γ-point phonons, permittivity and Born charges with their ground state (6 atoms, 243 k-points, further k-points of its own for the field's response): 12 s on 16 vCPUs (Intel Xeon).", "pydefect, finite-size charge corrections, 19 runs: 1 to 4 s each on 4 vCPUs (AMD EPYC), summing to 43 s.", "Its runs, timed or not, include those on the perfect crystal, and any on an element, but not those behind its hull of competing phases."]}}